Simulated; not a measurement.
{"material": "amorphous SiO₂/largely crystalline HfO₂ with an oxide layer of 75% Dy and 25% Sc", "family": "dipole layers between amorphous silica and largely crystalline hafnia", "design": {"dopant": "Sc", "codopant": "Dy", "share": 75}, "added_cations_1e14_per_cm2": {"Dy": 5.44, "Sc": 1.81}, "method": "Learned potentials made this structure. NEP89 quenched the two films, and PET-MAD relaxed them, and then, with every mass set to 25 u, melted the middle of the stack at 5000 K, held it at 3200 K for 4.5 ps, cooled it to 1400 K in 9 ps and then to 100 K, and relaxed it. r²SCAN in our DFT code at 500 eV (PAW, Γ point, dipole correction) then relaxed it for up to 12 steps, towards 0.12 eV/Å. Atoms tagged 0 stayed where the potentials put them, and those tagged 2 moved as one body. The undoped stacks' and crystalline oxides' values were calculated beforehand in our DFT code, with the same PAW files. A threshold shift is the vacuum step of a blank, which is the same stack with a layer of HfO₂, less this stack's. The learned potential is poor for open 4f shells, so it melted Y in place of Dy, and only the DFT relaxation tells the two apart. There Dy is trivalent, with its 4f electrons held in the core, so their levels are left out of the gap.", "check_against_measurements": {"summary": "This method missed its check against measured shifts twice. At first, against the stack with no layer, only three of La, Al, Y, Mg and Sc had the right sign, where four were asked. The blank was brought in after that, and Ti, Ta, Sr and three lanthanides were tried, the last with Y standing in for them in the melt. Differences between layers were then 0.32 V off (root mean square), where 0.25 was allowed and predicting no change gives 0.44. Against the blank, ten of the 11 shifts were too negative, and two of the three measured as positive weren't reproduced. The most negative shift was about twice the largest reported for it, and for the four new elements with negative measured shifts, differences were no better than predicting none. So the check supports a large change's direction, and not its size. Most measured doses are unknown, and two values are inferred from abstracts. The other elements, and the gap, thickness and energy, are unchecked.", "properties": {"threshold shift": {"bar": "missed, with differences between layers 0.32 V off, where 0.25 was allowed and predicting no change gives 0.44, and two of three measured positive shifts not reproduced", "least_change_taken_as_resolved": "0.75 V"}}}, "limits": "There is no silicon channel, gate metal or fixed charge, and the layer was put at the interface by hand. The potentials have no explicit long-range electrostatics. PET-MAD's energies favour large dipoles more than r²SCAN's do, so it probably exaggerates differences between layers. The slab's free faces can set its gap. The melt's height is fixed by an assumed volume for each oxide, which the added thickness mostly repeats.", "caution": "Some of these results are doubtful; see the notes after them.", "zero_of_the_shifts": "The blank only adds HfO₂ to HfO₂, which should shift nothing, yet its vacuum step lies 0.26 ± 0.05 V from that of the stack with no layer, for an unknown cause. So the zero of these shifts is unsure by about that much, and those from the blank were mostly more negative than the measured ones.", "cells": 127, "threshold_shift_V": {"mean": -0.432, "standard_error": 0.078}, "added_thickness_angstrom": {"mean": 2.452, "standard_error": 0.024}, "slab_gap_r2SCAN_plus_HSE06_opening_eV": {"mean": 4.986, "standard_error": 0.034}, "energy_per_cation_from_crystalline_oxide_eV": {"mean": 0.03, "standard_error": 0.031}, "single_cells_shifts_V": [-1.09, -0.81, -0.79, -1.08, -0.28, 1.13, 0.05, -1.83, -0.14, -0.65, -2.11, -0.76, -0.21, -0.32, 0.52, 0.18, -0.25, -0.08, 0.56, 1.06, -2.14, -1.09, 0.54, -0.6, 0.77, -0.67, -0.57, 0.92, -0.22, 0.69, -0.66, -1.04, -0.86, 0.33, -1.6, -0.6, -0.76, -0.59, 0.01, 1.49, 0.05, -1.03, -0.83, -0.07, -2.31, 0.17, 0.44, 0.26, -0.89, -1.14, -0.1, -1.93, 1.38, 1.04, -1.27, 0.63, 1.14, -0.26, -1.72, -0.18, -0.64, -0.34, -0.69, -0.29, 1.84, -0.51, 1.22, -0.7, -0.02, -0.68, 0.95, 0.1, -0.36, -0.04, 0.19, -1.6, -1.08, -0.41, -0.83, -0.39, -1.73, 0.29, -0.55, -0.95, -0.75, -1.7, -0.54, -1.97, -1.12, -0.15, -0.74, 0.43, -0.07, -0.42, -1.16, -0.8, -0.09, -0.84, -1.23, -1.12, -3.08, 0.09, 1.14, 0.71, -0.8, -0.98, -1.2, -0.71, -1.31, -0.15, -0.72, 1.14, -1.01, 1.06, -1.58, -1.07, -1.14, -0.79, -1.18, -0.82, -0.17, 0.13, -1.07, -0.01, 0.44, -0.92, -1.16], "report": "Means over 127 cells, each ± its standard error. Learned potentials melted, quenched and relaxed them, and r²SCAN relaxed their middles further.\nLeft out: 1 because the gap was under 0.2 eV.\nThreshold shift from the blank: −0.43 ± 0.08 V. Single cells scatter by 0.88 V, with quartiles of −1.02, −0.57 and +0.07 V.\nThat is a dipole of −0.16 ± 0.03 D for each added cation, counted positive where the hafnia's side is positive.\nFrom the stack with no layer, the shift would be −0.17 ± 0.08 V. The check against measurements didn't settle which zero is better.\nFormal ionic charges on the same atoms, with no electronic screening, would give −0.80 ± 0.29 V from the blank.\nIn 4 of the cells, HSE06 at fixed atoms moves the shift by −0.02 ± 0.02 V. That isn't included.\nMeasured with Dy alone, in other stacks: about −0.25 V from a 1 nm cap, of which an unknown share reached the interface (Van Elshocht et al., Journal of Vacuum Science and Technology B 27, 209, 2009).\nMeasured with Sc alone, in other stacks: −0.05 V for a whole film of its oxide, with fixed charge taken out (Adachi et al., ECS Transactions 11(4), 157, 2007).\nDy: effective coordination number 5.2, with Dy–O bonds of 2.26 Å. Of its oxygens, 47% also bind Si and 56% Hf. Its depths have a standard deviation of 1.9 Å.\nSc: effective coordination number 4.8, with Sc–O bonds of 2.07 Å. Of its oxygens, 38% also bind Si and 59% Hf. Its depths have a standard deviation of 2.1 Å.\nAgainst the stack with no layer, Si–O–Si bridges change by −2.7 ± 0.2 a cell, and oxygens on just one Si by +5.5 ± 0.4. Against the blank, whose HfO₂ itself opens about two bridges, they change by −0.7 ± 0.2 and +1.4 ± 0.4.\nThickness added to the stack with no layer: +2.45 ± 0.02 Å. The melt was held 2.57 Å taller, by an assumed 35.5 Å³ for each added cation with its oxygen, so this thickness mostly repeats an input.\nGap of the whole slab: 4.99 ± 0.03 eV, against 5.09 in the blank. It is r²SCAN's mean of 3.98 eV, plus the 1.01 eV that HSE06 adds in 4 of the cells.\nIn r²SCAN the highest filled state lies 95% on O, with 32% in the two unmelted outer layers. In r²SCAN the lowest empty state lies 45% on O, 39% on Hf, 8% on Sc, with 52% in the two unmelted outer layers. A state's shares are as our DFT code divides it among the atoms, and another division would give other shares.\nEnergy to take in a cation from Dy₂O₃ (space group 206, relaxed in r²SCAN in VASP) and Sc₂O₃ (space group 206, relaxed in r²SCAN in VASP): +0.03 ± 0.03 eV. It includes what the fast quench leaves in the glass.\nThe learned potential is poor for open 4f shells, so it melted Y in place of Dy, and only the DFT relaxation tells the two apart. There Dy is trivalent, with its 4f electrons held in the core, so their levels are left out of the gap.\nr²SCAN's root mean square force on the melted atoms was 0.19 eV/Å before it relaxed them. The largest force left in a cell has a median of 0.10 eV/Å, and is at most 2.33.", "notes_on_the_results": {"known_limit": "Where our DFT code holds a lanthanide's 4f shell in the core, it uses pslibrary's PAW files with an added f projector. That projector was set by agreement with VASP, so a repeat in VASP isn't wholly independent. "}, "run_times": ["melt and quench of 2 cells with the learned potential PET-MAD, 64 runs (164 atoms): 2,870 to 5,125 s each on 4 vCPUs (AMD EPYC).", "r²SCAN relaxation in our DFT code, 128 runs (164 atoms): 122 to 1,159 s each on 16 vCPUs (AMD EPYC, Intel Xeon).", "HSE06 single point in our DFT code, 4 runs (164 atoms): 461 to 818 s each on 16 vCPUs (AMD EPYC, Intel Xeon)."]}